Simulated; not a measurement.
{"material": "amorphous Lu₀.₈Hf₀.₂O₁.₆ on monolayer WS₂", "family": "amorphous insulators on monolayer channels", "design": {"channel": "WS2", "host": "Lu", "guest": "Hf", "share": 0.2, "nitrogen": 0}, "what": "band alignment of amorphous Lu₀.₈Hf₀.₂O₁.₆ and monolayer WS₂, as the mean of 15 stacks", "method": "A stack is periodic, with one perfect trigonal prismatic sheet of 12 formula units between the two faces of a film of the insulator. The film was melted and quenched alone by the learned potential PET-MAD, with every mass set to 25 u, and four hydrogens on each face, which extra anions balance (two H₂O in an oxide). Restraints kept it within 21 Å, the anions apart, and each hydrogen on an anion near its face. That potential, with D3's dispersion, laid the sheet on the film and set the stack's height. Then r²SCAN+rVV10 relaxed its atoms for up to about eight steps at Γ, and r²SCAN at one other k-point lined up the sheet and the film's middle by the potentials at their atoms. The insulator's edges are medians over 6 cells of the glass alone, which PET-MAD quenched and r²SCAN relaxed. They are from PBE0 with 1/ε∞ of exact exchange, in one snapshot of PET-MAD's zero-point and 300 K vibrations. The sheet is cut from the 2H crystal, as r²SCAN+rVV10 relaxes that. Its edges are the free sheet's in HSE06, each moved as spin–orbit coupling moves r²SCAN's. The code is our DFT code, but for the crystal, the spin–orbit shifts and the glass's ε∞, which are VASP's. The optical permittivity is from r²SCAN in VASP.", "check_against_measurements": {"summary": "This method failed its check, against 20 barriers for holes by photoemission on MoS₂ and WS₂ of one or more layers. A change of insulator was 1.31 eV off (root mean square), where 0.5 was allowed and predicting no change gives 1.28. The values were 1.0 eV off, and the worst, one each of TiO₂ and ZnO, 2.5 eV. Three changes of channel on silica were 0.95 eV off, against 0.57. Six conduction edges by internal photoemission were from 0.4 eV too low to 1.4 eV too high. These figures are from before hydrogen was tethered to the anions in the melt. The channel's gap, which the barrier for electrons subtracts, is unchecked, as are the density, the permittivity and the bonds.", "properties": {}}, "caveats": ["The barriers rest on the dipoles of the film's faces, which the potential and the assumed amount of hydrogen set, and the standard errors leave that out. The potential feels no long-range field, and nothing keeps a film unpolarised. So a stack's barriers are for the film's middle, between faces whose own can differ by 2 eV. An insulator that is grown on a sheet may meet it quite differently, and its screening of the sheet's gap isn't included.", "A stack has a gap if r²SCAN gives it over 0.3 eV at its one k-point. The others are averaged in, and the mean is unsound if they are the majority.", "By our own rule, a cell is partly crystallised if its cations' strongest Bragg peak is over half a perfect crystal's. Glassy ones have 0.15 to 0.4 of it, and some lie between.", "The hybrid's gaps of these glasses can miss those of real films by about 2 eV either way. Silica's is 9.9 eV against a measured 8.9 (Afanas'ev and Stesmans, 2000).", "The quick quench leaves defects in some films, such as molecules of water, or silicon with under four anions."], "percent_of_stacks_with_a_gap": 100.0, "channel_gap_ev": 2.09, "values": {"electron_barrier_ev": 2.719, "hole_barrier_ev": 1.005, "insulator_gap_ev": 5.814, "density_g_cm3": 9.292, "optical_permittivity": 3.752}, "standard_errors_of_sampling": {"electron_barrier_ev": 0.116, "hole_barrier_ev": 0.107, "insulator_gap_ev": 0.093, "density_g_cm3": 0.114, "optical_permittivity": 0.042}, "standard_deviation_between_stacks_ev": 0.367, "with_the_glass_edges_from": {"r2scan": {"electron_barrier_ev": 2.174, "hole_barrier_ev": -0.244}, "hse06": {"electron_barrier_ev": 2.472, "hole_barrier_ev": 0.595}, "dielectric_dependent_pbe0_at_rest": {"electron_barrier_ev": 2.857, "hole_barrier_ev": 1.113}}, "partly_crystallised_but_counted_with_the_rest": {"stacks": "3 of 15", "cells_of_the_glass": "3 of 6"}, "estimate_for_four_sheets": {"how": "No such stack was calculated. Four free sheets' edges are placed by the potentials at their outermost sheet's atoms, in the monolayer's line-up. They are from a 6×6 k-mesh, which can widen the gap by about 0.1 eV.", "electron_barrier_ev": 2.754, "hole_barrier_ev": 1.386, "channel_gap_ev": 1.674}, "definitions": "The barrier for holes is the channel's valence edge less the insulator's, and that for electrons is the insulator's conduction edge less the channel's. By our own rule, the glass's valence edge passes over one filled level for every 20 anions, which in oxides usually puts it 0.2 to 0.7 eV under the highest, and with nitrogen can put it further. Its conduction edge passes over up to as many empty levels that are spread over fewer than ten atoms.", "run_times": ["r²SCAN and HSE06 on the channel in our DFT code, 2 runs (3 to 12 atoms): 22 to 28 s each on 16 vCPUs (AMD EPYC, Intel Xeon).", "melt, quench and vibrations of the glass with PET-MAD, 6 runs (104 atoms): 2,492 to 2,646 s each on 4 vCPUs (AMD EPYC).", "r²SCAN relaxation of the glass in our DFT code, 6 runs (104 atoms): 141 to 782 s each on 16 vCPUs (AMD EPYC, Intel Xeon).", "levels of the glass in our DFT code, once with HSE06 and twice with dielectric-dependent PBE0, 6 runs (104 atoms): 577 to 1,160 s each on 16 vCPUs (AMD EPYC, Intel Xeon).", "melt and quench of the film with PET-MAD, 16 runs (116 atoms): 1,221 to 2,185 s each on 4 vCPUs (AMD EPYC, Intel Xeon).", "relaxation of the sheet on the film with PET-MAD and D3, 16 runs (152 atoms): 418 to 865 s each on 4 vCPUs (AMD EPYC).", "r²SCAN+rVV10 relaxation of the stack in our DFT code, 15 runs (152 atoms): 86 to 176 s each on 16 vCPUs (AMD EPYC).", "r²SCAN+rVV10 relaxation of the stack in our DFT code, with no result as it stopped with an error, 2 runs: 186 to 272 s each on 16 vCPUs (AMD EPYC)."]}